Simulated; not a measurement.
{"formula": "Cs2PbNp3S8", "space_group": "R3m", "property": "magnetic ground state among collinear orders", "method": {"name": "r²SCAN+rVV10", "program": "dft", "known_error": "On compounds of Ce, Yb and the actinides in our tests, it told rightly whether a magnet has a net moment or is an antiferromagnet in 29 of 41, and gave moments to 30 of 43 that have no magnetic order."}, "notes": ["The moments are spins alone, and a site's is that within a sphere whose radius is about 0.4 of its atom's shortest bond.", "A label such as S1 counts that element's sites, in the structure's order.", "The values with spin–orbit coupling rest on a further run, with no atom moved and the spins started along c. All the others leave it out. A small change in an actinide's spin doesn't show that the coupling matters little.", "A partly filled 5f shell has several states in r²SCAN, and a calculation can end in one that is up to 0.1 eV per atom above the lowest, with another gap and another ranking of the magnetic orders.", "The moments on neptunium are the spins alone, without the orbital moment, which opposes the spin and is usually as large or larger. The real moments on neptunium, and their order, may be quite different, or they may vanish.", "The fillings of the 5f orbitals in these states weren't compared, so some of the difference between them may not be a coupling of the spins.", "r²SCAN puts the filled 5f levels of neptunium too high and the empty ones too low, so the real gap may be much wider than r²SCAN's.", "With spin–orbit coupling a gap in r²SCAN+rVV10 is usually too narrow, so it needn't be nearer the real one than the gap without."], "caution": "Some of these results are doubtful; see the notes after them.", "values": {"magnetic_order": "antiferromagnetic", "kind_of_order_is_decided_in_this_method": true, "net_moment_μB_per_formula_unit": 0.0, "site_moments_μB": {"Np": [2.91, -2.91], "S1": [0.06, -0.06], "S3": [0.08, -0.08], "S4": [0.06, -0.06, 0.0]}, "with_spin_orbit": {"sizes_of_spin_moments_μB": {"Np": 2.74}}, "without_it_on_the_same_k_points": {"sizes_of_spin_moments_μB": {"Np": 2.91}}, "list_of_orders": [{"order": "the ground state's order (spins opposed in none of the Np–Np pairs at 4.00 Å, 2/3 at 4.10 Å and 2/3 at 8.66 Å)", "energy_meV_per_magnetic_atom": -123}, {"order": "spins opposed in 2/3 of the Np–Np pairs at 4.00 Å, none at 4.10 Å and 1/3 at 8.66 Å", "energy_meV_per_magnetic_atom": -119}, {"order": "spins opposed in 2/3 of the Np–Np pairs at 4.00 Å, 2/3 at 4.10 Å and 1/3 at 8.66 Å", "energy_meV_per_magnetic_atom": -112}, {"order": "spins opposed in 2/3 of the Np–Np pairs at 4.00 Å, 2/3 at 4.10 Å and 2/3 at 8.66 Å", "energy_meV_per_magnetic_atom": -111}, {"order": "parallel spins", "energy_meV_per_magnetic_atom": 0}]}, "structure": {"cell": {"a": 8.105, "c": 25.029}, "sites": [["Cs", "3a", 0, 0, 0], ["Cs", "3a", 0, 0, 0.3565], ["Pb", "3a", 0, 0, 0.6007], ["Np", "9b", 0.1686, 0.8314, 0.8299], ["S", "3a", 0, 0, 0.2217], ["S", "3a", 0, 0, 0.7743], ["S", "9b", 0.1536, 0.8464, 0.1087], ["S", "9b", 0.1749, 0.8251, 0.5572]], "relaxed_in": "r²SCAN+rVV10", "starting_structure": "a calculated one from the Alexandria database"}, "ground_state": {"method": "r²SCAN+rVV10", "program": "dft", "energy_above_hull_meV_per_atom": 97}, "notes_on_the_results": {"notes": ["By their coarse meshes of k-points, the list's energies can be several meV off.", "Spins are parallel out to 4.01 Å, and opposed in 2/3 of the Np–Np pairs at 4.10 Å. The spins form (012) layers 3.1 Å apart, two up and two down.", "This is the lowest state found from seven collinear starts. The list's distances and energies, per Np, are from rougher runs with fewer k-points, on the structure relaxed from parallel spins. With the two compared states relaxed and with the full k-points, this state lies 75 meV per Np below parallel spins. The list leaves out further states, from −48 up."]}}